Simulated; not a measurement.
{"formula": "Ni5Pt", "space_group": "P4/mmm", "property": "band gap", "method": {"name": "HSE06, without phonons or spin–orbit coupling", "program": "our DFT code", "known_error": "In our tests HSE06 closed several narrow gaps, of up to 0.3 eV, and an optical one of 0.75 eV. A zero can also be false where the real crystal has a lower symmetry."}, "notes": ["The remaining notes are on the crystal's structure and ground state.", "r²SCAN can give a metal moments that are too large, or that the real one lacks, and can choose the wrong order."], "caution": "The crystal's structure or ground state is in some doubt; see the notes after the results.", "values": {"band_gap_eV": 0.0}, "structure": {"cell": {"a": 2.585, "c": 10.311}, "sites": [["Ni", "1a", 0, 0, 0], ["Ni", "2g", 0, 0, 0.3171], ["Ni", "2h", 0.5, 0.5, 0.1587], ["Pt", "1d", 0.5, 0.5, 0.5]], "relaxed_in": "r²SCAN", "starting_structure": "a calculated one from the Alexandria database"}, "ground_state": {"method": "r²SCAN", "program": "our DFT code", "energy_above_hull_meV_per_atom": 62, "band_gap_eV": 0.0, "band_gap_with_spin_orbit_eV": 0.0, "magnetic_order": "ferromagnetic"}, "repeats": [{"of": "relaxation and ground state", "report": ["VASP relaxed Ni₅Pt again in r²SCAN, from our DFT code's structure but with its own starting spins, with VASP's own PAW files and energies of the elements. Our DFT code's values are in brackets.", "It has space group P4/mmm, with a = 2.582 Å (2.585 Å), c = 10.331 Å (10.311 Å), and no atom shifted by more than 0.002 Å within the cell.", "Formation energy: 0.003 eV per atom (0.003).", "Volume: 11.48 Å³ per atom (11.49).", "Gap in r²SCAN: 0.00 eV (0.00).", "Net moment: 4.15 μB per formula unit (4.07).", "Largest site moment: 0.86 μB (0.85).", "Magnetism: ferromagnetic, with a net moment of 4.15 μB per formula unit (μ₀M = 0.703 T). The moments within atomic spheres, whose radii are about 0.4 of each atom's shortest bond and so grow with it, are Ni1 0.81, Ni2 0.85, Ni3 0.86, Pt 0.29 μB.", "This is the lowest state found from 27 collinear starts. On the structure relaxed from parallel spins, rougher runs with fewer k-points give the states these energies in meV per Ni, by the share of pairs that are opposed: parallel, 0; none of Ni1–Ni3 at 2.45 Å, none of Ni2–Ni3 at 2.45 Å and all of Ni2–Ni2 at 3.78 Å, +9.9; half of Ni1–Ni3 at 2.45 Å, none of Ni2–Ni3 at 2.45 Å and all of Ni2–Ni2 at 3.78 Å, +35; all of Ni1–Ni3 at 2.45 Å (0.3 μB on only 3/5 of the Ni), +119. With each relaxed and with the full k-points, the best other state lies 9.2 meV per Ni higher. The list leaves out further states, from +88 up.", "The gap in HSE06 hasn't been repeated, since VASP can't start from the orbitals that the ground state's state needed."], "run_times": {"this_calculation": ["The learned potential PET-OMat, finite-difference Hessian to precondition DFT's relaxation, 4 runs: from 9 s (6 atoms) to 13 s (12 atoms) on 4 vCPUs (AMD EPYC), summing to 45 s."]}}], "notes_on_the_results": {"notes": ["Neither spin has a gap at the Fermi level in HSE06.", "HSE06's result is from a start with a U on the d or f orbitals (but none in the result), which ends 17 meV per atom below the usual start, with no atom moved.", "The remaining notes are on the crystal's structure and ground state.", "Another structure of this formula, one from Alexandria in space group Cmmm, lies 55 meV per atom below the crystal."]}, "run_times": {"this_property": ["Our DFT code, HSE06 single point with band energies, 2 runs (6 atoms, 363 k-points, bands at 11 k-points, spin-polarised): 35 to 38 s each on 16 vCPUs (AMD EPYC).", "Our DFT code, HSE06 single point (6 atoms, 363 k-points, spin-polarised): 14 s on 16 vCPUs (AMD EPYC).", "Together these used 23 vCPU-minutes."]}}